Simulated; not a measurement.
{"formula": "PbTmInBr6", "space_group": "P-31c", "property": "band gap", "method": {"name": "HSE06, without phonons or spin–orbit coupling, but for the values that name the coupling", "program": "Our DFT code (and our DFT code for the ground state's spin–orbit coupling)", "known_error": "In our tests on ten halides of Tl or Pb, HSE06 without spin–orbit coupling missed the measured gap by 0.3 eV on average, either way."}, "notes": ["Real 4f levels can lie within the gap, and absorb light below it.", "In our tests on five halides of Tl or Pb, HSE06's gap with the coupling was 0.4 to 1.0 eV narrower than the measured one.", "The remaining notes are on the crystal's structure and ground state.", "Tm is calculated as trivalent, with its 4f electrons held in the core, so their moment and levels are left out. Its PAW file is pslibrary's, regenerated with an added f projector that was set by agreement with VASP.", "Tm's empty 4f level may really lie below the conduction band, and narrow the gap."], "values": {"band_gap_eV": 3.78, "gap_type": "direct", "valence_top_at": "Γ", "conduction_bottom_at": "Γ", "least_direct_gap_eV": 3.78, "band_gap_with_spin_orbit_eV": 3.1, "least_direct_gap_with_spin_orbit_eV": 3.12}, "structure": {"cell": {"a": 7.503, "c": 13.318}, "sites": [["Pb", "2c", "1/3", "2/3", 0.25], ["Tm", "2d", "2/3", "1/3", 0.25], ["In", "2b", 0, 0, 0], ["Br", "12i", 0.0266, 0.3789, 0.6287]], "relaxed_in": "r²SCAN+rVV10", "starting_structure": "a calculated one from the Alexandria database"}, "ground_state": {"method": "r²SCAN+rVV10", "program": "Our DFT code, and our DFT code for spin–orbit coupling", "energy_above_hull_meV_per_atom": 35, "band_gap_eV": 3.33, "band_gap_with_spin_orbit_eV": 2.64, "magnetic_order_without_4f_moments": "none"}, "notes_on_the_results": {"notes": ["The gap with spin–orbit coupling is HSE06's, less the 0.68 eV that the coupling takes from the gap in r²SCAN+rVV10 on this structure. That is only an estimate. The least direct gap with it is estimated in the same way. HSE06 itself wasn't run with the coupling, which the build that ran it can't add with 4f electrons in the core.", "The remaining notes are on the crystal's structure and ground state.", "The earlier builds can't add it with PAW files that hold 4f electrons in the core. The two runs' gaps are 2.64 eV with the coupling and 3.33 eV without it, and the gap that is given adds that change to the ground state's own."]}, "run_times": {"this_property": ["Our DFT code, HSE06 single point with band energies (18 atoms, 12 k-points, bands at 5 k-points): 6.3 min on 16 vCPUs (Intel Xeon)."]}}